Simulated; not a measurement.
{"formula": "CaLa3Al8", "space_group": "P3m1", "property": "plasma frequency and Fermi velocity", "method": {"name": "r²SCAN", "program": "The DFT code and BoltzTraP2 26.3.1", "known_error": "In our tests on 28 metals, its plasma frequencies missed the measured ones by 13% in the median and were mostly too high, most of all in the magnets Fe and FeSn, at 1.7 and 2.6 times the measured."}, "notes": ["BoltzTraP2 interpolated the bands from 664 irreducible k-points. The sums over the Fermi surface are at 300 K, without spin–orbit coupling. The plasma frequency is Drude's, unscreened. All electrons are taken to have one mean free path λ, which isn't calculated. Correlations that make electrons heavier are left out."], "caution": "The crystal's structure or ground state is in some doubt; see the notes after the results.", "values": {"plasma_frequency_eV": 2.94, "rms_fermi_velocity_1e5_m_per_s": 3.76, "resistivity_times_mean_free_path_1e-16_ohm_m2": 23.4, "lowest_plasma_frequency_eV": 2.92, "highest_plasma_frequency_eV": 2.98, "resistivity_times_mean_free_path_along_best_axis_1e-16_ohm_m2": 22.6, "resistivity_times_mean_free_path_along_worst_axis_1e-16_ohm_m2": 23.8}, "structure": {"cell": {"a": 5.732, "c": 9.371}, "sites": [["Ca", "1a", 0, 0, 0], ["La", "1a", 0, 0, 0.3659], ["La", "1b", "1/3", "2/3", 0.5061], ["La", "1b", "1/3", "2/3", 0.8658], ["Al", "1c", "2/3", "1/3", 0.4293], ["Al", "1c", "2/3", "1/3", 0.9343], ["Al", "3d", 0.4964, 0.5036, 0.1822], ["Al", "3d", 0.8365, 0.1635, 0.684]], "relaxed_in": "r²SCAN", "starting_structure": "a calculated one from the Alexandria database"}, "ground_state": {"method": "r²SCAN", "program": "dft", "energy_above_hull_meV_per_atom": 25, "magnetic_order": "none"}, "notes_on_the_results": {"notes": ["The plasma frequency is 2.92 eV in the ab plane and 2.98 along c, with a root mean square of 2.94. On their own k-mesh, these sums have 0.52 states per eV and atom at the Fermi level.", "The resistivity times λ is 23.8 × 10⁻¹⁶ Ω m² in the ab plane and 22.6 along c, with a harmonic mean of 23.4.", "The remaining notes are on the crystal's structure and ground state.", "Another structure of this formula, one from Alexandria in space group R3m, lies 21 meV per atom below the crystal."]}, "run_times": {"this_property": ["r²SCAN single point with band energies, 7 runs (12 atoms, 240 k-points): from 10 s (bands at 40 k-points) to 32 s (bands at 264 k-points) on 16 vCPUs, summing to 2.3 min.", "BoltzTraP2, band interpolation and Boltzmann transport, 4 runs (12 atoms, 6 bands): from 2 s (40 irreducible k-points) to 6 s (664 irreducible k-points) on 4 vCPUs (Intel Xeon), summing to 15 s.", "Together these used 37 vCPU-minutes."]}}